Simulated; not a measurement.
{"reaction": "WCp2H2 + H2 → WCpH3 + CpH", "what": "Exchange of Cp in bis(cyclopentadienyl)dihydridotungsten with H2, in the gas", "ligands": {"Cp": "cyclopentadienyl"}, "about": "Each species is calculated as one uncharged molecule in vacuum, in its lowest form found, whatever its form in a real solid, liquid or vapour. Molecules are chosen to fill series, and some have never been made.", "series": ["Exchange of Cp in WCp2H2 with a co-reactant, in the gas"], "method": {"program": "The DFT code, in Gaussian basis sets, with all electrons and scalar relativity (X2C).", "structures": "Shapes, conformers and spins were searched with the learned potential OrbMol-v2. The lowest few of each spin were then relaxed in PBE0-D3(BJ), which also gave the harmonic vibrations. That used x2c-TZVPPall on C and H, and the energies' basis on other atoms.", "energies": "Single points on those structures, each with a search for lower electronic states, in x2c-TZVPPall (quadruple zeta from K on) with added diffuse functions, and with no counterpoise correction. Open shells are unrestricted, and so is a singlet where that lowers it. Each species has the spin that is lowest in ωB97M-V, which is the main method. ωB97M(2) is a double hybrid. Its second-order term can fail badly for a partly filled d shell, above all in the first row.", "CCSD(T)": "On restricted Hartree–Fock orbitals, in x2c-TZVPPall, plus MP2's change on going to x2c-QZVPPall with added diffuse functions. Hf to Hg instead have cc-pwCVTZ-PP and cc-pwCVQZ-PP, with core potentials. The valence is correlated, with any shells just under it, and the rest is frozen. It isn't extrapolated to a complete basis.", "thermal_terms": "An ideal gas at 1 bar, of rigid rotors with PBE0-D3(BJ)'s unscaled harmonic vibrations. The entropy of modes under about 100 cm⁻¹ is damped by Grimme's formula. Only one conformer counts, so entropies and free energies of floppy molecules are rough. All the methods share these terms, and the spin–orbit shift.", "charges_and_bond_orders": "Intrinsic charges and spin populations come from the DFT code's own form of intrinsic atomic orbitals, and bond orders are Wiberg–Mayer indices in similar orbitals.", "spin_orbit_coupling": "Its shift is that of self-consistent two-component PBE0, in a triple-zeta basis with spin–orbit core potentials on heavy atoms. A light degenerate radical has its first-order lowering instead, and a free F, Cl or Br atom has its hydride's shift plus that lowering (an atom's from the DFT code's built-in PBE atom)."}, "check_against_measurements": "This reaction counts as unchecked, as the check had too few cases like it. On 30 measured exchange enthalpies (nearly all the mean, per ligand, of replacing all of a centre's halides, methyls or hydrides with HF or water), ωB97M-V is off by a mean of 5 kJ/mol (11%), and passes the marks that were set beforehand.", "check_of_the_search": "Of 139 random reactions that were searched again, with 2.5 times the effort and other random starts, 0 of 263 species and 2 of 32 saddles came out over 4 kJ/mol lower. The largest fall in a barrier was 41 kJ/mol (13%). The reaction enthalpies moved by a mean of 0.1 kJ/mol (0.04%). That leaves out 1 whose repeat hadn't ended.", "doubts": ["Some of these results are doubtful; see the notes after them."], "products_less_reactants": {"enthalpy_at_298_K_kJ_per_mol": {"ωB97M-V": 324.5, "PBE0-D3(BJ)": 328.7, "r²SCAN-D4": 325.1, "ωB97M(2)": 373.9, "CCSD(T)": 353.9}, "agreement": "The 5 values agree on its sign. They span 49 kJ/mol, or 15% of ωB97M-V's.", "its_parts_kJ_per_mol": {"ωB97M-V electronic energy": 327.0, "spin–orbit shift": -4.1, "PBE0-D3(BJ) zero-point energy": 3.0, "heating to 298 K": -1.4}, "PBE0-D3(BJ)_entropy_at_298_K_J_per_mol_K": 113, "ωB97M-V_Gibbs_energy_at_1_bar_kJ_per_mol": {"298 K": 291, "500 K": 269, "700 K": 247}, "D3(BJ)_dispersion's_part_of_PBE0's_value_kJ_per_mol": 18.3}, "barrier": {"path": "One step, in the reactant's spin, in which one molecule of the co-reactant binds to the centre, and passes a hydrogen to the leaving ligand's donor atom. No other mechanism was searched, and one may be faster. Oxidative addition followed by reductive elimination, a common path on a centre with d electrons to spare, wasn't searched. No saddle in the product's spin was searched, nor the crossing to it, so the real rate may be higher or lower by powers of ten.", "no_result": "The learned potential OrbMol-v2 found a saddle point, but neither PBE0-D3(BJ) nor ωB97M-V gave one from it that joins these reactants and products. That doesn't show that there is none."}, "species": [{"species": "WCp2H2", "name": "bis(cyclopentadienyl)dihydridotungsten", "formula": "C10H12W", "spin": "singlet", "spins_tried": ["singlet", "triplet"], "starts_relaxed": {"by the learned potential": 38, "by DFT, until clearly higher": 2}, "in_PBE0-D3(BJ)": {"bonds_to_the_centre": [{"ligand": "Cp", "count": 2, "binds": "by 5 of its 5 possible donor atoms", "distances_Å": {"W–C": [2.216, 2.259, 2.26, 2.33, 2.33]}, "sum_of_those_bonds'_orders": 1.82, "ligand's_intrinsic_charge_e": -0.22}, {"ligand": "H", "count": 2, "distances_Å": {"W–H": 1.693}, "bond_order": 0.76, "relaxed_force_constant_N_per_m": 229, "ligand's_intrinsic_charge_e": -0.13}], "angles_degrees": {"Cp–W–Cp": [152], "Cp–W–H": [101], "H–W–H": [78]}, "centre's_charge_e": {"intrinsic": 0.7, "Bader": 1.53}, "dipole_moment_D": 1.36, "highest_filled_level_eV": -4.78, "orbital_gap_eV": 4.49, "zero_point_energy_kJ_per_mol": 487.9, "entropy_at_298_K_J_per_mol_K": 390, "strongest_harmonic_infrared_bands_[cm⁻¹,km/mol]": [[779, 34], [828, 71], [1015, 25], [1989, 41], [2004, 69]], "atoms_Å": "W 0.000 0.000 0.000; C -0.547 2.259 -0.166; C -1.721 1.460 -0.118; C -1.719 0.795 1.151; C -0.530 1.168 1.860; C 0.173 2.083 1.030; H -0.239 2.870 -0.998; H -2.497 1.430 -0.864; H -2.502 0.159 1.529; H -0.255 0.880 2.860; H 1.122 2.536 1.263; C 0.582 -1.743 -1.433; C -0.809 -1.774 -1.143; C -0.933 -1.992 0.268; C 0.380 -2.064 0.837; C 1.301 -1.918 -0.235; H 1.015 -1.574 -2.404; H -1.607 -1.724 -1.863; H -1.858 -2.127 0.804; H 0.632 -2.269 1.864; H 2.374 -1.905 -0.142; H 0.541 0.621 -1.479; H 1.623 0.355 0.325"}}, {"species": "H2", "name": "hydrogen", "formula": "H2", "smiles": "[H][H]", "spin": "singlet"}, {"species": "WCpH3", "name": "(cyclopentadienyl)trihydridotungsten", "formula": "C5H8W", "spin": "triplet", "⟨S²⟩_in_ωB97M-V": 2.009, "spins_tried": ["singlet", "triplet"], "electronic_energies_of_other_low_spins_over_this_one_kJ_per_mol": {"singlet": {"ωB97M-V": 1.2, "PBE0-D3(BJ)": -0.8, "r²SCAN-D4": -0.9, "ωB97M(2)": -13.9}}, "starts_relaxed": {"by the learned potential": 50, "by DFT, until clearly higher": 3}, "in_PBE0-D3(BJ)": {"bonds_to_the_centre": [{"ligand": "Cp", "count": 1, "binds": "by 5 of its 5 possible donor atoms", "distances_Å": {"W–C": [2.308, 2.312, 2.312, 2.333, 2.334]}, "sum_of_those_bonds'_orders": 1.62, "ligand's_intrinsic_charge_e": -0.17}, {"ligand": "H", "count": 3, "distances_Å": {"W–H": 1.718}, "bond_order": 0.77, "relaxed_force_constant_N_per_m": 225, "ligand's_intrinsic_charge_e": -0.19}], "angles_degrees": {"Cp–W–H": [113, 180], "H–W–H": [67, 133]}, "centre's_charge_e": {"intrinsic": 0.84, "Bader": 1.47}, "centre's_intrinsic_spin_population": 2.0, "dipole_moment_D": 3.92, "highest_filled_level_eV": -6.18, "orbital_gap_eV": 4.02, "zero_point_energy_kJ_per_mol": 273.5, "entropy_at_298_K_J_per_mol_K": 360, "strongest_harmonic_infrared_bands_[cm⁻¹,km/mol]": [[215, 55], [805, 98], [831, 54], [1901, 188], [1966, 225]], "atoms_Å": "W 0.000 0.000 0.000; C -0.908 -1.940 0.870; C -1.110 -0.924 1.832; C -1.943 0.063 1.243; C -2.304 -0.368 -0.061; C -1.645 -1.596 -0.300; H -0.298 -2.821 0.996; H -0.680 -0.886 2.819; H -2.263 0.980 1.714; H -2.932 0.164 -0.755; H -1.689 -2.172 -1.211; H 1.374 0.821 -0.625; H -0.314 0.810 -1.488; H 1.326 0.035 1.100"}}, {"species": "CpH", "name": "cyclopentadiene", "formula": "C5H6", "smiles": "C1=CCC=C1", "spin": "singlet"}], "notes_on_the_results": {"doubts": ["ωB97M-V's reaction energy is 29 kJ/mol below CCSD(T)'s 356 (both electronic), so the main value is unsure.", "The reaction energy by ωB97M(2) lies 45 kJ/mol outside the range of ωB97M-V, PBE0-D3(BJ) and r²SCAN-D4. Either side may be wrong, as where one determinant describes a species badly.", "The methods disagree on the spin of WCpH3: the singlet is lower in ωB97M(2). Every value is for the triplet."]}, "run_times": ["search over shapes, conformers and spins, with the learned potential OrbMol-v2, 4 runs (2 to 23 atoms): 10 to 224 s each on 4 vCPUs (AMD EPYC, Intel Xeon).", "PBE0-D3(BJ) relaxations and vibrations, in the DFT code (23 atoms): 264 s on 16 vCPUs (AMD EPYC).", "single points in four functionals, with PBE0's charges and bond orders, in the DFT code (23 atoms): 144 s on 16 vCPUs (AMD EPYC).", "PBE0-D3(BJ) relaxations and vibrations, in the DFT code, 2 runs (2 to 11 atoms): 3 to 23 s each on 4 vCPUs (AMD EPYC).", "single points in four functionals, with PBE0's charges and bond orders, in the DFT code, 2 runs (2 to 11 atoms): 10 to 40 s each on 4 vCPUs (AMD EPYC).", "PBE0-D3(BJ) relaxations and vibrations, in the DFT code (14 atoms): 571 s on 8 vCPUs (AMD EPYC).", "single points in four functionals, with PBE0's charges and bond orders, in the DFT code, 2 runs (14 atoms): 164 to 340 s each on 8 vCPUs (AMD EPYC).", "PBE0 single points without and with spin–orbit coupling, in the DFT code (23 atoms): 25 s on 8 vCPUs (AMD EPYC).", "CCSD(T) in a triple-zeta basis, and MP2 in a quadruple-zeta one, in the DFT code (23 atoms): 39 s on one H200.", "PBE0 single points without and with spin–orbit coupling, in the DFT code, 3 runs (2 to 14 atoms): 3 to 62 s each on 4 vCPUs (AMD EPYC).", "CCSD(T) in a triple-zeta basis, and MP2 in a quadruple-zeta one, in the DFT code (2 atoms): 3 s on 4 vCPUs (AMD EPYC).", "CCSD(T) in a triple-zeta basis, and MP2 in a quadruple-zeta one, in the DFT code (14 atoms): 660 s on 16 vCPUs (AMD EPYC).", "CCSD(T) in a triple-zeta basis, and MP2 in a quadruple-zeta one, in the DFT code (11 atoms): 24 s on 8 vCPUs (AMD EPYC).", "search for the saddle point, with the learned potential OrbMol-v2 (25 atoms): 1,007 s on 4 vCPUs (AMD EPYC).", "PBE0-D3(BJ) saddle search and vibrations, in the DFT code (25 atoms): 1,045 s on 16 vCPUs (AMD EPYC).", "ωB97M-V saddle search, relaxations and vibrations, in the DFT code (25 atoms): 1,504 s on 16 vCPUs (AMD EPYC)."]}